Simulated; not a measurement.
{"formula": "Ba3Pr2UAs6", "space_group": "C2/m", "property": "band gap", "method": {"name": "HSE06, without phonons or spin–orbit coupling, but for the values that name the coupling", "program": "our DFT code", "known_error": "We have no test on a narrow gap among heavy atoms with 4f electrons in the core, and in our tests on 56 compounds of Tl, Pb or Bi, HSE06 without spin–orbit coupling missed the measured gap by 0.5 eV on average, and was usually too wide."}, "notes": ["HSE06's band edges were sought on its k-mesh, at points where the ground state's bands lie at or near their edges, and where its own levels pointed to a narrower gap. So a place that symmetry doesn't fix is usually taken from those bands, and is only rough.", "Real 4f levels can lie within the gap, and absorb light below it.", "Coordinates of k are in the reciprocal axes of the conventional cell.", "The remaining notes are on the crystal's structure and ground state.", "Pr is calculated as trivalent, with its 4f electrons held in the core, so their moment and levels are left out. Its PAW file is pslibrary's, regenerated with an added f projector that was set by agreement with VASP.", "The ground state's values with spin–orbit coupling are our DFT code's without it, plus the changes that VASP finds in r²SCAN, since our DFT code can't add it with our PAW files that hold 4f electrons in the core."], "caution": "The crystal's structure or ground state is in some doubt; see the notes after the results.", "structure": {"cell": {"a": 7.553, "b": 13.068, "c": 7.887, "beta": 108.61}, "sites": [["Ba", "2a", 0, 0, 0], ["Ba", "4g", 0, 0.3281, 0], ["Pr", "4h", 0, 0.1658, 0.5], ["U", "2d", 0, 0.5, 0.5], ["As", "4i", 0.2633, 0, 0.7112], ["As", "8j", 0.2237, 0.3456, 0.7089]], "relaxed_in": "r²SCAN+rVV10", "starting_structure": "a calculated one from the Alexandria database"}, "values": {"band_gap_eV": 0.96, "gap_type": "indirect", "valence_top_at": "near k = (0.15, 1, 0.36)", "conduction_bottom_at": "zone-boundary point k = (0, 1, 0)", "least_direct_gap_eV": 1.04, "least_direct_gap_at": "zone-boundary point k = (0.5, 0.5, −0.5)", "band_gap_with_spin_orbit_eV": 0.85, "least_direct_gap_with_spin_orbit_eV": 0.94}, "ground_state": {"method": "r²SCAN+rVV10", "program": "our DFT code", "energy_above_hull_meV_per_atom": 44, "band_gap_eV": 0.6, "band_gap_with_spin_orbit_eV": 0.49, "magnetic_order_without_4f_moments": "none"}, "notes_on_the_results": {"notes": ["The gap with spin–orbit coupling is HSE06's, less the 0.11 eV that the coupling takes from the gap in VASP's r²SCAN on this structure. That is only an estimate, and may be too wide, since VASP's band edges weren't searched for. The least direct gap with it is estimated in the same way. The coupling can't be added in our DFT code, since our PAW files with 4f electrons in the core are only scalar-relativistic.", "The coupling changes the ground state's gap by at most a third, and on average narrows its direct gaps by under a third of the least one, so the bands are taken not to be inverted by it.", "The remaining notes are on the crystal's structure and ground state.", "The ground state's band edges weren't searched for again with spin–orbit coupling, so its gap with that may be too wide."]}, "run_times": {"this_property": ["Our DFT code, HSE06 single point with band energies (12 atoms, 36 k-points, bands at 5 k-points): 6.0 min on 16 vCPUs (Intel Xeon)."]}}